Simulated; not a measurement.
{"formula": "K5Np3O12", "space_group": "P-62m", "property": "relaxed structure and formation energy", "method": {"name": "r²SCAN+U (U = 1 eV on Np)", "program": "dft", "known_error": "On 18 oxides and halides of Np and Pu in our tests, each left out of the fit of its elements' energies, it missed measured formation enthalpies by 0.04 eV per atom on average, but, partly against estimated enthalpies, it put some halides 0.05 to 0.27 too low."}, "notes": ["A learned potential took the relaxation's first steps, and DFT finished it. No distortion of lower symmetry was looked for, except any that an order of spins or orbitals brings, so the crystal may be unstable against one.", "The values with spin–orbit coupling rest on a further run, with no atom moved and the spins started along c. All the others leave it out.", "The hull is built from a list of measured and predicted phases of these elements, in the same method. Most of those were relaxed by a learned potential and then loosely by DFT, which in a few left the potential's cell as it was.", "The energies of the metals with a U, and of O₂, F₂ and Cl₂, each have a shift that is fitted to measured formation enthalpies.", "The states at the Fermi level are averaged over about 0.1 eV.", "A label such as K1 counts that element's sites, in the structure's order.", "The formation energy is relative to bcc K, Np's fitted energy and O₂'s fitted energy.", "Our list of phases has no other structure of this formula, so none was compared.", "The moments on neptunium are the spins alone, without the orbital moment, which opposes the spin and is usually as large or larger. The real moments on neptunium, and their order, may be quite different, or they may vanish.", "Neptunium has no stable isotope, so this crystal is radioactive.", "The formation energy isn't corrected for spin–orbit coupling.", "r²SCAN+U can choose the wrong magnetic order, or give one to a crystal that really has none."], "caution": "Some of these results are doubtful; see the notes after them.", "structure": {"cell": {"a": 10.66, "c": 3.491}, "sites": [["K", "2c", "1/3", "2/3", 0], ["K", "3f", 0.2855, 0, 0], ["Np", "3g", 0.6605, 0, 0.5], ["O", "3f", 0.5392, 0, 0], ["O", "3f", 0.7809, 0, 0], ["O", "6k", 0.2019, 0.7661, 0.5]], "relaxed_in": "r²SCAN+U (U = 1 eV on Np)", "before_relaxation": {"source": "a calculated one from the Alexandria database", "space_group": "P-62m", "cell": {"a": 10.856, "c": 3.503}, "sites": [["K", "2c", "1/3", "2/3", 0], ["K", "3f", 0.2877, 0, 0], ["Np", "3g", 0.6624, 0, 0.5], ["O", "3f", 0.5431, 0, 0], ["O", "3f", 0.7808, 0, 0], ["O", "6k", 0.2017, 0.7676, 0.5]]}}, "values": {"formation_energy_eV_per_atom": -2.592, "energy_above_hull_meV_per_atom": 52, "band_gap_eV": 0.0, "states_at_fermi_level_per_eV_per_atom": 0.71, "unenhanced_sommerfeld_coefficient_mJ_per_K2_per_mol_of_atoms": 1.68, "density_g_per_cm3": 5.31, "volume_Å3_per_atom": 17.18, "magnetic_order": "antiferromagnetic", "kind_of_order_is_decided_in_this_method": false, "net_moment_μB_per_formula_unit": 0.0, "band_gap_with_spin_orbit_eV": 0.0, "states_at_fermi_level_with_spin_orbit_per_eV_per_atom": 0.71, "dimensions_of_bonding": 3, "is_polar": false, "nearest_neighbours_Å": {"Np–O": 1.86, "K–O": 2.7}, "neighbours": {"K1": "9 O (6 at 2.76 and 3 at 3.11 Å)", "K2": "7 O (1 at 2.70, 2 at 2.76 and 4 at 2.80 Å)", "Np": "6 O (2 at 1.86 and 4 at 2.17 Å, the nearest two 177° apart) [NpO₆ octahedron, uneven bonds, angles 73 to 107°]", "O1": "2 Np at 2.17 Å (107° apart) and 3 K (1 at 2.70 and 2 at 3.11 Å)", "O2": "2 Np at 2.17 Å (107° apart) and 2 K at 2.76 Å", "O3": "1 Np at 1.86 Å and 4 K (2 at 2.76 and 2 at 2.80 Å)"}, "shortest_distances_of_other_pairs_Å": {"K–K": 3.49, "Np–Np": 3.49, "K–Np": 3.79}, "lowest_mixture_of_other_formulas": [{"formula": "K2NpO4", "space_group": "I4/mmm", "share_of_atoms": 0.7, "formation_energy_eV_per_atom": -2.67, "structure_is_from": "the Materials Project"}, {"formula": "K2Np2O7", "space_group": "Imma", "share_of_atoms": 0.275, "formation_energy_eV_per_atom": -2.816, "structure_is_from": "Alexandria"}, {"formula": "O2", "share_of_atoms": 0.025}], "energy_above_that_mixture_meV_per_atom": 52}, "notes_on_the_results": {"notes": ["Through its 6 O, Np shares edges with 2 Np. That count leaves out K.", "The relaxed crystal is itself among the listed phases, one from Alexandria.", "The magnetic order is undecided, since the lowest states are too close to rank with confidence.", "Occupations of the f shells' natural orbitals, out of 1 for each spin, with U = 1 eV on Np: Np, majority 0.74, 0.53, 0.33, 0.26, 0.17, 0.16, 0.10 and minority 0.49, 0.27, 0.23, 0.17, 0.13, 0.10, 0.01. These 5f orbitals are found without spin–orbit coupling, which would mix them, so the real states are combinations of them.", "The electrons with a U may settle in several states, and this is the lowest that a search found in this cell.", "The crystal comes out as a metal with its U, which suits insulators: a U favours moments, and an order of charges or orbitals that would open a gap can be missed."]}, "run_times": {"relaxation_and_ground_state": ["The learned potential PET-OMat, first guess at the structure, which DFT may not use (20 atoms): 8 s on 4 vCPUs (AMD EPYC).", "r²SCAN+U single point, 5 runs: from 60 s to 2.2 min (both of those: 20 atoms, 63 k-points, spin-polarised) on 4 vCPUs, summing to 7.3 min.", "r²SCAN+U single point, 10 runs (spin-polarised): from 56 s (20 atoms, 160 k-points, light settings) to 11 min (40 atoms, 80 k-points, light settings) on 16 vCPUs, summing to 37 min.", "r²SCAN+U single point (40 atoms, 80 k-points, spin-polarised, light settings): 21 min on 32 vCPUs (Intel Xeon).", "r²SCAN+U search for the lowest filling of the orbitals, 2 runs (spin-polarised, light settings): 87 s (40 atoms, 12 k-points) and 2.3 min (20 atoms, 20 k-points) on 4 vCPUs.", "r²SCAN+U relaxation, 3 runs (spin-polarised): from 3.9 min (40 atoms, 175 k-points, 4 steps) to 5.6 min (20 atoms, 176 k-points, 2 steps) on 16 vCPUs, summing to 15 min.", "r²SCAN+U single point, with its SCF unconverged (40 atoms, 80 k-points, spin-polarised, light settings): 19 min on 16 vCPUs (Intel Xeon).", "r²SCAN+U single point with band energies (40 atoms, 175 k-points, bands at 68 k-points, spin-polarised): 5.4 min on 16 vCPUs (AMD EPYC).", "r²SCAN+U single point with density of states (40 atoms, 45 k-points, 360-point k-mesh for the density of states, spin-polarised): 90 s on 16 vCPUs (AMD EPYC).", "r²SCAN+U+SOC single point with density of states (40 atoms, 45 k-points, 360-point k-mesh for the density of states): 24 min on 32 vCPUs (Intel Xeon).", "Together these used 45 vCPU-hours."]}}